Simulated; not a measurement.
{"formula": "C14H11N2O11Tb", "space_group": "P-1", "property": "orbital make-up of the electronic states", "method": {"name": "r²SCAN+rVV10, with Löwdin's projections of the states", "program": "our DFT code", "known_error": "In our tests on 61 crystals, our DFT code and VASP agreed within 0.05 eV on a centre and 1 point on a share nine times in ten, but another choice of orbitals often changes a share by 10 to 60% of itself, and typically moves a centre by 0.1 eV, or by 0.3 for an early metal's d and 0.7 for a metal's p."}, "notes": ["Our DFT code projects the states on free atoms' orbitals, made orthogonal by Löwdin's method, and our own script averages over energy, so counts and shares are approximate.", "A shell's centre is the mean energy of the middle 80% of its filled states, over all its element's atoms, and its marks are the means around their 10% and 90% points. Its count includes its share of the bonds, so a formally empty shell has one too.", "Energies are from the valence-band top, and states are counted down to −12 eV. A shell may have gaps between its marks, so its centre is a mean and needn't be a level. Weight in a distant band can pull a mark far out, and the centre too.", "The shares of the highest filled and the lowest empty state are means over any states that are degenerate with them. Those within 0.3 eV can differ, since a flatter band nearby can outweigh that state.", "The rest of the states lies in shells that aren't named, such as most elements' outer s, or in no orbital, as between the atoms. Most metals' empty p shells aren't projected on, so their neighbours' counts and shares take in part of that weight.", "The d shell of Tb is wide enough to take in part of the neighbours' states, so its weight in the filled states can be too high.", "The remaining notes are on the crystal's structure and ground state.", "Tb is calculated as trivalent, with its 4f electrons held in the core, so their moment and levels are left out. Its PAW file is pslibrary's, regenerated with an added f projector that was set by agreement with VASP.", "Tb's filled 4f level can really lie above the anions' bands, and narrow the gap greatly.", "The gap in r²SCAN+rVV10 is usually too narrow, unless a real 4f level lies inside it."], "caution": "Some of these results are doubtful; see the notes after them.", "structure": {"cell": {"a": 9.142, "b": 9.069, "c": 9.148, "alpha": 88.06, "beta": 86.53, "gamma": 86.22}, "sites": [["N", "2i", 0.1234, 0.3664, 0.2717], ["N", "2i", 0.1681, 0.6239, 0.1499], ["H", "2i", 0.0231, 0.9398, 0.587], ["H", "2i", 0.1042, 0.0381, 0.8139], ["H", "2i", 0.1545, 0.9896, 0.0785], ["H", "2i", 0.2495, 0.8023, 0.6745], ["H", "2i", 0.3023, 0.1922, 0.9449], ["H", "2i", 0.3289, 0.4882, 0.4652], ["H", "2i", 0.395, 0.1205, 0.0624], ["H", "2i", 0.408, 0.1796, 0.6702], ["H", "2i", 0.3904, 0.8999, 0.4372], ["H", "2i", 0.3962, 0.6361, 0.4042], ["H", "2i", 0.5072, 0.8071, 0.5335], ["Tb", "2i", 0.369, 0.4167, 0.1494], ["C", "2i", 0.0015, 0.449, 0.2412], ["C", "2i", 0.0183, 0.8318, 0.6396], ["C", "2i", 0.026, 0.1325, 0.826], ["C", "2i", 0.0308, 0.6055, 0.2025], ["C", "2i", 0.0692, 0.271, 0.778], ["C", "2i", 0.115, 0.8836, 0.1146], ["C", "2i", 0.115, 0.2304, 0.3304], ["C", "2i", 0.1358, 0.6135, 0.7491], ["C", "2i", 0.1437, 0.7545, 0.6854], ["C", "2i", 0.2094, 0.7577, 0.1067], ["C", "2i", 0.2138, 0.2774, 0.6949], ["C", "2i", 0.259, 0.1504, 0.3658], ["C", "2i", 0.2717, 0.5462, 0.8163], ["C", "2i", 0.3637, 0.7646, 0.0403], ["O", "2i", 0.2325, 0.3627, 0.5905], ["O", "2i", 0.2544, 0.4535, 0.9204], ["O", "2i", 0.2541, 0.0296, 0.434], ["O", "2i", 0.3057, 0.1848, 0.0509], ["O", "2i", 0.3139, 0.1781, 0.7397], ["O", "2i", 0.3577, 0.5434, 0.3765], ["O", "2i", 0.3749, 0.2153, 0.3256], ["O", "2i", 0.3916, 0.5944, 0.7685], ["O", "2i", 0.3986, 0.8792, -0.0249], ["O", "2i", 0.4469, 0.6449, 0.0531], ["O", "2i", 0.4625, 0.8125, 0.4375]], "relaxed_in": "r²SCAN+rVV10", "starting_structure": "a measured one from the Crystallography Open Database"}, "values": {"filled_shells": {"N 2p": {"electrons_per_atom": 3.5, "centre_eV": -3.71, "lower_mark_eV": -9.2, "upper_mark_eV": -0.8}, "H 1s": {"electrons_per_atom": 0.5, "centre_eV": -6.12, "lower_mark_eV": -9.3, "upper_mark_eV": -3.4}, "Tb 5d": {"electrons_per_atom": 1.2, "centre_eV": -3.22, "lower_mark_eV": -7.0, "upper_mark_eV": -0.7}, "C 2p": {"electrons_per_atom": 2.5, "centre_eV": -5.04, "lower_mark_eV": -10.0, "upper_mark_eV": -0.9}, "O 2p": {"electrons_per_atom": 4.8, "centre_eV": -3.06, "lower_mark_eV": -7.1, "upper_mark_eV": -0.4}}, "shares_within_0.3_eV_of_the_valence_band_top_percent": {"O 2p": 65, "C 2p": 27, "N 2p": 4, "Tb 5d": 1, "the rest": 3}, "shares_within_0.3_eV_of_the_conduction_band_bottom_percent": {"C 2p": 78, "O 2p": 12, "N 2p": 6, "Tb 5d": 1, "the rest": 3}, "shares_of_the_highest_filled_state_percent": {"O 2p": 77, "C 2p": 12, "N 2p": 5, "Tb 5d": 1, "the rest": 4}, "shares_of_the_lowest_empty_state_percent": {"C 2p": 80, "O 2p": 14, "N 2p": 2, "Tb 5d": 1, "the rest": 3}}, "ground_state": {"method": "r²SCAN+rVV10", "program": "our DFT code", "energy_above_hull_meV_per_atom": 160, "magnetic_order_without_4f_moments": "none"}, "notes_on_the_results": {"notes": ["What a shell has below the lowest energy that is counted, as in the 2s bands of N, O and F, is left out, so its count can be short. That limit may run through a band here, so the marks and centres of C 2p may depend on it.", "The remaining notes are on the crystal's structure and ground state.", "Its volume ends 6% smaller than in the measured structure from which it began. The calculation leaves out thermal and zero-point expansion."]}, "run_times": {"this_property": ["Our DFT code, r²SCAN+rVV10 single point with density of states (78 atoms, 3×3×3 k-mesh, 6×6×6 k-mesh for the density of states): 2.5 min on 16 vCPUs (AMD EPYC)."]}}